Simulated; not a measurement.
{"material": "amorphous Ge₅₀S₃₅Te₁₅", "nominal_atomic_percent": {"Ge": 50.0, "S": 35.0, "Te": 15.0}, "how_its_cells_were_made": "A learned potential (a NEP) cooled 6 melts of about 100 atoms (starting temperature 1200 K) at 0.7 K/ps, under 0.3 GPa, and another, PET-MAD, annealed them. VASP, in r²SCAN+rVV10 without spin, then relaxed each glass's atoms and volume at 0 K. The melts were cooled under a load, which was chosen to bring six trial glasses near their measured densities. So fast a quench leaves more disorder than a real glass has, and the composition may really crystallise or unmix.", "cell": "Number 4 of 6. One cell's values scatter about the glass's.", "atoms_in_the_cell": {"Ge": 50, "S": 35, "Te": 15}, "structure": {"method": "A learned potential's quench, last relaxed in r²SCAN+rVV10 by our DFT code.", "cubic_cell_side_angstrom": 13.639, "positions_angstrom": {"Ge": [[0.27, 12.36, 9.78], [8.68, 6.97, 12.6], [1.35, 3.44, 4.82], [8.97, 7.97, 7.69], [5.39, 13.46, 11.41], [1.35, 8.57, 8.42], [5.24, 3.69, 5.99], [1.7, 9.86, 0.7], [5.03, 2.81, 9.35], [8.9, 9.47, 3.25], [9.17, 12.43, 8.38], [2.05, 6.85, 11.75], [10.33, 12.4, 12.22], [7.19, 7.81, 2.15], [7.79, 0.2, 5.11], [3.83, 11.63, 10.52], [3.15, 5.05, 8.2], [8.78, 3.53, 3.89], [1.38, 3.65, 1.29], [12.6, 11.21, 6.56], [9.59, 10.23, 11.03], [4.7, 13.07, 2.07], [11.12, 1.02, 6.38], [8.77, 6.58, 5.58], [3.37, 10.74, 3.29], [5.11, 8.48, 0.78], [12.01, 5.16, 12.22], [10.94, 8.66, 9.24], [7.72, 1.5, 1.36], [12.86, 3.88, 8.01], [12.4, 9.16, 2.02], [13.38, 0.77, 13.52], [7.92, 5.66, 10.67], [6.16, 9.35, 10.95], [5.47, 12.48, 5.19], [0.56, 6.53, 2.85], [2.45, 10.22, 6.9], [3.84, 1.24, 12.86], [1.98, 2.9, 12.65], [12.72, 7.93, 7.36], [8.76, 2.98, 7.79], [5.73, 9.11, 5.83], [11.68, 3.13, 2.51], [8.48, 1.53, 11.1], [10.48, 13.14, 2.5], [3.24, 11.21, 12.93], [0.0, 5.79, 6.55], [5.37, 5.21, 13.35], [1.41, 1.42, 8.23], [12.67, 8.78, 11.32]], "S": [[13.3, 2.17, 6.39], [1.06, 12.03, 6.9], [10.86, 7.16, 12.95], [5.07, 7.4, 12.39], [0.03, 8.52, 0.06], [7.83, 11.14, 9.86], [6.79, 2.31, 4.6], [2.78, 9.22, 4.96], [5.82, 10.53, 3.92], [6.61, 3.99, 7.95], [7.75, 5.99, 0.77], [3.47, 13.12, 4.2], [13.45, 6.5, 10.82], [2.36, 13.41, 10.35], [2.92, 7.2, 9.44], [6.56, 4.16, 11.6], [11.32, 10.92, 8.48], [0.05, 2.34, 11.71], [13.34, 5.15, 1.0], [10.38, 1.76, 4.19], [2.81, 13.2, 0.48], [9.51, 4.41, 5.98], [8.02, 13.19, 2.78], [5.3, 10.61, 0.1], [6.52, 0.86, 9.69], [13.13, 5.0, 4.45], [3.06, 8.3, 1.7], [3.06, 4.66, 11.77], [1.01, 9.95, 10.23], [8.02, 9.14, 12.51], [10.17, 0.12, 10.16], [12.86, 9.3, 5.53], [2.26, 5.98, 6.31], [1.35, 3.72, 9.01], [11.63, 12.65, 5.21]], "Te": [[6.69, 7.36, 9.05], [13.01, 11.98, 12.34], [4.93, 2.15, 1.49], [8.35, 10.01, 6.22], [2.91, 5.02, 2.83], [0.4, 1.74, 2.85], [6.35, 6.4, 4.28], [10.42, 7.27, 3.7], [3.92, 1.51, 7.07], [0.48, 11.26, 2.52], [4.76, 11.35, 7.53], [10.32, 10.62, 1.08], [10.07, 4.73, 9.56], [10.77, 1.47, 0.41], [7.53, 13.28, 12.98]]}}, "density": {"method": "The volume that VASP's r²SCAN+rVV10 gave after the learned potential's quench.", "known_error": "It was about 4% under the measured density in 32 chalcogenide glasses and films.", "g_per_cm3": 4.36}, "thermal_conductivity": {"method": "Calculated by the harmonic theory of Allen and Feldman, in r²SCAN+rVV10 without spin, by our plane-wave PAW DFT code. That relaxed the cell's atoms again at its volume, to 0.003 eV/Å, and found its force constants by perturbation theory, at 300 eV and Γ. They were interpolated to 4×4×4 wavevectors. The long-ranged forces of the Born charges are left out in this cell, where the filled and empty levels at that k-point, which may be a defect's, lie within 0.5 eV, and the levels there are smeared by 0.05 eV. A mode's diffusivity sums its couplings to the others by the heat flux, and we gave that sum's delta function a Gaussian's standard deviation of 0.47 meV, which is four spacings of the lower half of the modes. The modes have Bose–Einstein statistics, and the structure is frozen at every temperature. Anharmonicity, the long free paths of sound waves, any electrons' heat and a film's interfaces are left out.", "known_error": "It usually reads low, and it failed its check on changes. For about 35 chalcogenide glasses and films at room temperature, it gave a median of about 0.75 of the measured value, and 0.6 to 1.15 for eight in ten. Most bulk selenides read about 0.7, as did Ge₂Sb₂Te₅, the best-measured film, while one laboratory's films and two Te-rich glasses mostly read high. It followed the changes among bulk Ge–Ga–Se glasses, but among like tellurides it did worse than assuming none. Other temperatures are unchecked, and many such glasses soften or crystallise below 600 K.", "at_300_k_w_per_m_k": 0.209, "along_x_y_and_z_at_300_k_w_per_m_k": [0.215, 0.203, 0.209], "by_temperature_w_per_m_k": {"100 K": 0.179, "150 K": 0.196, "200 K": 0.203, "250 K": 0.207, "300 K": 0.209, "400 K": 0.211, "500 K": 0.212, "600 K": 0.213}}, "run_times": ["r²SCAN+rVV10 relaxation, perturbation theory and Allen–Feldman sums in our DFT code (100 atoms): 639 s on 16 vCPUs (AMD EPYC)."]}